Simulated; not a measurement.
{"material": "amorphous SiO₂/largely crystalline HfO₂ with an oxide layer of 75% Ag and 25% Ti", "family": "dipole layers between amorphous silica and largely crystalline hafnia", "design": {"dopant": "Ag", "codopant": "Ti", "share": 25}, "added_cations_1e14_per_cm2": {"Ag": 5.44, "Ti": 1.81}, "method": "Learned potentials made this structure. NEP89 quenched the two films, and PET-MAD relaxed them, and then, with every mass set to 25 u, melted the middle of the stack at 5000 K, held it at 3200 K for 4.5 ps, cooled it to 1400 K in 9 ps and then to 100 K, and relaxed it. r²SCAN at 500 eV (PAW, Γ point, dipole correction) then relaxed it for up to 12 steps, towards 0.12 eV/Å. Atoms tagged 0 stayed where the potentials put them, and those tagged 2 moved as one body. The undoped stacks' and crystalline oxides' values were calculated beforehand in the DFT code, with the same PAW files. A threshold shift is the vacuum step of a blank, which is the same stack with a layer of HfO₂, less this stack's.", "check_against_measurements": "This method missed its check: for six elements, differences between mean shifts were 0.32 V off, where 0.25 was allowed and predicting no change gives 0.44. That supports a large change's direction, and not its size. The other quantities are unchecked. No measured shift was compared for Ag. Measured with Ti alone, in other stacks: about +0.25 V for 1 nm of its oxide (Maeng et al., Applied Physics Letters 96, 082905, 2010).", "limits": "There is no silicon channel, gate metal or fixed charge, and the layer was put at the interface by hand. The potentials have no explicit long-range electrostatics. PET-MAD's energies favour large dipoles more than r²SCAN's do, so it probably exaggerates differences between layers. The slab's free faces can set its gap. The melt's height is fixed by an assumed volume for each oxide, which the added thickness mostly repeats.", "note": "This is one small glass. Its step scatters from glass to glass by 0.6 to 1.2 V, depending on the layer, so only the mean of many is a prediction. A state's shares are as the DFT code divides it among the atoms, and another division would give other shares.", "zero_of_the_shifts": "The blank only adds HfO₂ to HfO₂, which should shift nothing, yet its vacuum step lies 0.26 ± 0.05 V from that of the stack with no layer, for an unknown cause. So the zero of these shifts is unsure by about that much, and those from the blank were mostly more negative than the measured ones.", "threshold_shift_of_all_cells_V": {"mean": -0.882, "standard_error": 0.079, "cells": 122, "mean_from_the_stack_with_no_layer": -0.603}, "r2SCAN": {"vacuum_step_hafnia_less_silica_eV": -0.738, "slab_gap_eV": 2.752, "highest_filled_state_shares": {"O": 0.38, "Si": 0.01, "Hf": 0.02, "Ag": 0.58, "Ti": 0.01}, "lowest_empty_state_shares": {"O": 0.4, "Si": 0.02, "Hf": 0.05, "Ag": 0.46, "Ti": 0.06}, "threshold_shift_V": -1.265, "largest_force_left_eV_per_angstrom": 0.108, "dopants": {"Ag": {"effective_coordination_number": 3.64, "oxygen_bond_angstrom": 2.382, "share_of_its_oxygens_on_Si": 0.33, "share_of_its_oxygens_on_Hf": 0.81}, "Ti": {"effective_coordination_number": 3.94, "oxygen_bond_angstrom": 1.852, "share_of_its_oxygens_on_Si": 0.22, "share_of_its_oxygens_on_Hf": 0.78}}, "Si_O_Si_bridges": 44, "oxygens_on_one_Si": 8, "O_O_bonds": 0}, "structure_from_the_learned_potentials": {"cell_angstrom": [10.5, 10.5, 29.0], "elements": "O O Si O Si Si Si O O O O Si O O O O O O O Si O Si O Si O Si Si O O Si O Si O O O O O Si O O Si O Si Si O O Si O O O O Si Si O O O Si O Si O O O O O O O O Si O Si Si O Hf O O Hf O Hf O O Hf O Hf O O O O O Hf Hf O O Hf O O O O Hf O O Hf O O O O O O O Hf Hf O O O O Hf O Hf O Hf Hf O O Hf Hf Hf O O Hf O O Hf O Hf O O O O Hf O Hf O O O O Ag Ti Ag O O O Ag O O Ti Ag Ag Ag O O", "tags": "011100011011011010010101011011011011110001000101111110110001100010011101221111111222212112211211212112111122122121222221122211212222211122112121111111111111111", "positions_angstrom": [[1.367, 3.552, 9.089], [1.401, 4.794, 11.4], [6.883, 4.892, 9.602], [4.633, 4.709, 12.509], [2.68, 0.043, 7.294], [1.785, 3.06, 7.593], [7.221, 2.867, 5.978], [3.154, 0.38, 11.76], [8.911, 8.872, 11.0], [1.906, 1.447, 7.526], [6.38, 10.097, 11.399], [2.72, 9.315, 11.913], [5.672, 4.278, 8.681], [1.951, 7.491, 15.65], [5.078, 1.644, 16.336], [3.459, 10.0, 8.64], [3.264, 2.651, 13.085], [0.466, 3.497, 6.668], [2.461, 7.602, 8.62], [2.268, 1.485, 12.559], [6.526, 1.433, 5.577], [0.727, 6.511, 15.17], [8.234, 2.994, 7.33], [7.794, 10.008, 10.566], [9.153, 5.465, 6.6], [5.938, 5.668, 12.305], [8.715, 1.375, 12.596], [6.089, 9.77, 6.811], [8.574, 0.87, 11.049], [5.88, 0.789, 12.399], [8.081, 5.749, 8.918], [0.04, 8.709, 10.848], [1.263, 2.182, 11.471], [5.876, 3.805, 6.191], [1.639, 0.832, 13.887], [0.431, 7.163, 11.112], [6.17, 5.867, 10.702], [1.824, 3.467, 10.614], [10.291, 7.312, 7.913], [7.688, 7.738, 7.388], [4.943, 3.433, 7.501], [9.666, 0.524, 13.533], [8.811, 6.591, 7.721], [9.366, 3.856, 6.448], [3.839, 0.305, 6.146], [3.547, 8.473, 10.788], [5.399, 0.698, 6.543], [3.447, 3.375, 10.575], [9.395, 5.403, 12.015], [9.433, 3.452, 17.755], [0.947, 6.058, 13.612], [0.43, 5.869, 12.074], [8.344, 4.194, 11.982], [5.242, 8.067, 8.601], [7.725, 3.824, 10.522], [0.82, 5.456, 16.423], [3.756, 8.474, 9.172], [8.5, 3.417, 5.058], [6.584, 8.789, 7.978], [5.466, 2.184, 11.678], [9.734, 7.148, 15.268], [1.533, 9.385, 6.997], [3.312, 3.668, 7.291], [7.314, 9.8, 9.027], [7.237, 1.192, 13.293], [0.505, 9.265, 9.39], [5.182, 1.82, 7.733], [0.252, 0.603, 14.742], [9.11, 2.925, 12.602], [4.27, 3.244, 11.964], [1.046, 8.33, 8.176], [1.071, 9.457, 11.839], [8.466, 9.638, 22.407], [4.968, 0.573, 23.935], [7.134, 4.707, 12.925], [4.443, 5.471, 18.328], [1.557, 9.39, 20.2], [3.981, 0.549, 17.604], [5.132, 7.284, 19.098], [2.606, 6.607, 18.918], [10.27, 10.019, 19.4], [10.214, 5.506, 22.126], [1.462, 4.386, 22.411], [3.216, 0.25, 22.123], [3.214, 5.497, 22.117], [4.841, 4.356, 20.248], [10.216, 0.255, 22.115], [6.295, 4.571, 18.128], [9.158, 8.68, 16.48], [6.716, 6.973, 23.508], [1.464, 0.572, 23.936], [5.25, 1.813, 19.679], [2.703, 9.311, 15.274], [1.461, 3.014, 23.886], [0.024, 8.153, 18.1], [7.612, 7.646, 17.447], [4.961, 3.015, 23.89], [6.236, 0.409, 15.28], [3.214, 2.971, 21.929], [2.759, 1.226, 18.975], [6.6, 0.216, 19.679], [8.463, 5.825, 23.942], [10.452, 5.494, 19.053], [10.435, 1.476, 19.296], [0.402, 9.626, 15.376], [8.417, 9.779, 20.229], [10.214, 8.228, 21.929], [6.715, 8.227, 21.925], [6.656, 3.375, 19.678], [10.216, 6.976, 23.514], [4.965, 5.824, 23.931], [7.686, 1.794, 18.939], [10.216, 2.979, 21.928], [1.554, 3.862, 20.3], [3.216, 6.97, 23.504], [3.215, 8.223, 21.92], [10.217, 1.722, 23.509], [6.717, 0.254, 22.118], [6.716, 1.72, 23.513], [3.342, 8.394, 19.753], [4.805, 6.412, 16.607], [8.466, 0.572, 23.935], [1.465, 9.637, 22.407], [3.216, 1.72, 23.514], [10.189, 3.452, 19.68], [4.916, 9.647, 20.321], [8.465, 8.267, 23.881], [3.278, 2.871, 19.823], [4.964, 8.265, 23.879], [8.467, 3.014, 23.883], [4.965, 4.382, 22.41], [6.716, 5.502, 22.119], [8.466, 4.389, 22.413], [2.573, 0.498, 16.274], [4.788, 9.33, 15.73], [8.399, 4.202, 20.326], [1.467, 8.266, 23.88], [4.966, 9.636, 22.407], [7.72, 1.73, 16.016], [5.626, 8.152, 17.244], [1.467, 5.824, 23.937], [5.019, 0.348, 13.653], [6.71, 2.975, 21.932], [10.451, 1.747, 15.837], [7.416, 7.271, 19.912], [9.024, 1.758, 17.205], [8.463, 5.529, 17.517], [5.772, 7.008, 13.108], [3.002, 8.762, 13.383], [7.635, 9.434, 15.421], [6.23, 3.575, 16.135], [9.303, 10.376, 17.612], [3.562, 9.04, 17.88], [0.926, 6.497, 18.065], [1.639, 3.003, 16.768], [7.603, 7.651, 14.022], [4.01, 6.628, 14.468], [6.07, 10.12, 17.888], [3.287, 3.866, 18.05]]}, "structure_after_r2SCAN": {"cell_angstrom": [10.5, 10.5, 29.0], "elements": "O O Si O Si Si Si O O O O Si O O O O O O O Si O Si O Si O Si Si O O Si O Si O O O O O Si O O Si O Si Si O O Si O O O O Si Si O O O Si O Si O O O O O O O O Si O Si Si O Hf O O Hf O Hf O O Hf O Hf O O O O O Hf Hf O O Hf O O O O Hf O O Hf O O O O O O O Hf Hf O O O O Hf O Hf O Hf Hf O O Hf Hf Hf O O Hf O O Hf O Hf O O O O Hf O Hf O O O O Ag Ti Ag O O O Ag O O Ti Ag Ag Ag O O", "tags": "011100011011011010010101011011011011110001000101111110110001100010011101221111111222212112211211212112111122122121222221122211212222211122112121111111111111111", "positions_angstrom": [[1.367, 3.552, 9.089], [1.443, 4.834, 11.355], [6.88, 4.899, 9.607], [4.658, 4.719, 12.488], [2.68, 0.043, 7.294], [1.785, 3.06, 7.593], [7.221, 2.867, 5.978], [3.157, 0.399, 11.747], [8.92, 8.903, 11.002], [1.906, 1.447, 7.526], [6.379, 10.101, 11.402], [2.73, 9.335, 11.912], [5.672, 4.278, 8.681], [1.973, 7.452, 15.61], [5.095, 1.582, 16.354], [3.459, 10.0, 8.64], [3.275, 2.671, 13.074], [0.466, 3.497, 6.668], [2.461, 7.602, 8.62], [2.278, 1.503, 12.558], [6.526, 1.433, 5.577], [0.744, 6.47, 15.152], [8.234, 2.994, 7.33], [7.787, 10.024, 10.568], [9.153, 5.465, 6.6], [5.945, 5.702, 12.293], [8.714, 1.379, 12.58], [6.089, 9.77, 6.811], [8.553, 0.899, 11.023], [5.886, 0.787, 12.416], [8.081, 5.749, 8.918], [0.047, 8.729, 10.86], [1.274, 2.211, 11.472], [5.876, 3.805, 6.191], [1.657, 0.853, 13.885], [0.438, 7.188, 11.126], [6.168, 5.886, 10.685], [1.848, 3.482, 10.61], [10.291, 7.312, 7.913], [7.688, 7.738, 7.388], [4.943, 3.433, 7.501], [9.7, 0.509, 13.462], [8.811, 6.591, 7.721], [9.366, 3.856, 6.448], [3.839, 0.305, 6.146], [3.548, 8.489, 10.781], [5.399, 0.698, 6.543], [3.468, 3.372, 10.566], [9.426, 5.39, 11.96], [9.482, 3.384, 17.73], [0.967, 6.008, 13.595], [0.452, 5.872, 12.057], [8.347, 4.208, 11.976], [5.242, 8.067, 8.601], [7.714, 3.827, 10.52], [0.842, 5.41, 16.396], [3.756, 8.474, 9.172], [8.5, 3.417, 5.058], [6.584, 8.789, 7.978], [5.486, 2.19, 11.697], [9.751, 7.104, 15.23], [1.533, 9.385, 6.997], [3.312, 3.668, 7.291], [7.314, 9.8, 9.027], [7.253, 1.172, 13.292], [0.505, 9.265, 9.39], [5.182, 1.82, 7.733], [0.258, 0.563, 14.7], [9.084, 2.934, 12.614], [4.292, 3.253, 11.96], [1.046, 8.33, 8.176], [1.083, 9.488, 11.829], [8.489, 9.552, 22.378], [4.991, 0.488, 23.905], [7.152, 4.762, 12.911], [4.472, 5.398, 18.318], [1.576, 9.307, 20.169], [3.989, 0.493, 17.62], [5.156, 7.212, 19.077], [2.626, 6.539, 18.887], [10.289, 9.951, 19.37], [10.236, 5.42, 22.096], [1.484, 4.301, 22.382], [3.239, 0.164, 22.093], [3.237, 5.412, 22.087], [4.861, 4.29, 20.22], [10.239, 0.169, 22.085], [6.327, 4.502, 18.106], [9.169, 8.635, 16.444], [6.739, 6.888, 23.478], [1.487, 0.486, 23.906], [5.264, 1.741, 19.652], [2.726, 9.271, 15.277], [1.484, 2.928, 23.856], [0.042, 8.088, 18.053], [7.623, 7.597, 17.387], [4.984, 2.93, 23.86], [6.246, 0.356, 15.29], [3.236, 2.886, 21.9], [2.755, 1.16, 18.98], [6.614, 0.144, 19.659], [8.486, 5.74, 23.912], [10.441, 5.448, 19.034], [10.429, 1.406, 19.309], [0.406, 9.58, 15.309], [8.436, 9.703, 20.193], [10.237, 8.143, 21.899], [6.738, 8.141, 21.895], [6.678, 3.299, 19.65], [10.238, 6.89, 23.484], [4.988, 5.738, 23.901], [7.699, 1.718, 18.909], [10.239, 2.893, 21.898], [1.573, 3.796, 20.262], [3.239, 6.885, 23.475], [3.238, 8.137, 21.891], [10.24, 1.636, 23.48], [6.74, 0.169, 22.088], [6.739, 1.634, 23.483], [3.354, 8.313, 19.734], [4.815, 6.344, 16.592], [8.489, 0.487, 23.906], [1.488, 9.552, 22.377], [3.238, 1.635, 23.484], [10.21, 3.384, 19.657], [4.931, 9.57, 20.286], [8.488, 8.182, 23.852], [3.294, 2.809, 19.799], [4.987, 8.18, 23.849], [8.49, 2.928, 23.854], [4.988, 4.297, 22.381], [6.739, 5.416, 22.09], [8.488, 4.304, 22.384], [2.57, 0.438, 16.295], [4.809, 9.268, 15.708], [8.419, 4.119, 20.295], [1.49, 8.18, 23.85], [4.989, 9.551, 22.377], [7.714, 1.684, 16.021], [5.626, 8.081, 17.23], [1.49, 5.739, 23.907], [5.018, 0.343, 13.66], [6.733, 2.89, 21.903], [10.43, 1.692, 15.796], [7.479, 7.179, 19.872], [9.032, 1.696, 17.197], [8.482, 5.464, 17.452], [5.765, 7.049, 13.081], [3.014, 8.76, 13.37], [7.673, 9.415, 15.377], [6.24, 3.55, 16.067], [9.335, 10.315, 17.586], [3.586, 8.98, 17.866], [0.937, 6.43, 18.051], [1.652, 2.929, 16.732], [7.641, 7.624, 13.97], [3.995, 6.556, 14.445], [6.087, 10.043, 17.87], [3.321, 3.797, 18.022]]}, "run_times": ["melt and quench of 2 cells with the learned potential PET-MAD, 64 runs (159 atoms): 2,038 to 5,096 s each on 4 vCPUs (AMD EPYC, Intel Xeon).", "r²SCAN relaxation, 122 runs (159 atoms): 91 to 1,051 s each on 16 vCPUs (AMD EPYC, Intel Xeon).", "HSE06 single point, 4 runs (159 atoms): 439 to 852 s each on 16 vCPUs (AMD EPYC, Intel Xeon)."]}